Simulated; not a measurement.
{"step": "N2H4* → NH2NH* + H*", "covered_by": "O*, 12 in the cell, or 10.7 a nm²", "face": "Mo(110)", "about": "Part of a network of reactions for the thermal atomic layer deposition of Mo on itself. The slab was cut from the crystal at rev-vdW-DF2's lattice (a = 3.149 Å), and is 6.7 Å thick, with its lowest 50% of atoms held. In rev-vdW-DF2's tests of this slab with Cl, CO and an adatom, a finer k-mesh than the energies' moved an energy of adsorption by up to 0.03 eV (1.5%), a wider cell (where the site was the same) by 0.02 eV (0.8%), and more held layers by 0.02 eV (0.9%), where the percentages are of those energies' mean size. ", "method": "Plane-wave PAW DFT in our DFT code. rev-vdW-DF2 made the structures and vibrations, from starts that learned potentials proposed, and r²SCAN+rVV10, optB88-vdW and RPBE are single points on those structures. optB88-vdW is close kin to rev-vdW-DF2, so their agreement shows little. RPBE has no dispersion, so it binds large fragments too weakly, to the slab and to each other. A star marks what is adsorbed. Energies are electronic, with no zero-point energy unless they say so. PET-MAD ran with D3 dispersion. The slab is Mo64, with its lowest 32 atoms held, in a cell of 1.12 nm² by 22.5 Å, with a dipole correction. Its k-mesh is 2×2 shifted for structures and 3×3 for energies, which are extrapolated from a Gaussian smearing of 0.2 eV. Each energy had a search for lower electronic states. rev-vdW-DF2's also tested for a magnet, and the other methods have spin only where it found one. In a bond or a structure the slab's atoms are marked (s) and the layer's (l), and z is from the slab's highest atom under the layer alone. Atoms count as bonded within 1.22 times the sum of their covalent radii plus 0.1 Å, and hollows of different stacking aren't told apart. Wavenumbers are with the slab held still, so by the reduced mass the stretch of a bond to one of its atoms is too low, by up to about half where that atom is much the lighter. The layer is held still too, so the stretch of a heavy atom's bond to one of its light atoms can be several times too low. The layer's copies are spectators, and whatever the equation names is added to them. Every structure has that same count, which stay whole on the slab but are arranged anew, and its energy is taken against the layer alone, as its own search arranged it, which needn't be the lowest way. What is added can squeeze the spectators into the rest of a small cell, which can cost more than on a wide face at this coverage. Only a metal atom that is added, bare or in a complex, may bond to spectators, and not if one of its ligands is their like. Any other bond to one counts as another species, and so as another step. Whether such a layer would form, or last at a process's temperature, isn't tested here. Each reactant and product is at its lowest found, in a cell of its own with the whole layer.", "the_layer_alone_in_rev-vdW-DF2": {"copies_by_their_bonds": {"O to 3 Mo": 11, "O to 4 Mo": 1}}, "search": "The learned potential PET-MAD began 18 scans and 40 guesses with the bonds half made, tried tops in 96 further arrangements of the spectators, and refined the lowest. DFT tried 3 of its lowest paths, and a lower one may exist. Moves between sites, of the spectators too, are taken to be faster than the step.", "known_errors": ["Against 15 barriers of small molecules on Ru, Rh, Ir and NiAl, derived from measurements (three are those of functionals that match molecular beams, one of them RPBE), the mean absolute error was 0.41 eV (46% of the mean size) in rev-vdW-DF2, 0.50 (55%) in r²SCAN+rVV10, 0.35 (39%) in optB88-vdW and 0.16 (18%) in RPBE. On average rev-vdW-DF2 put the 7 from the gas 0.56 eV (77%) too low, the 5 splittings on the surface 0.29 eV (31%) too low and the 3 recombinations 0.28 eV (22%) too high. In rev-vdW-DF2, 29 differences between them of over 0.2 eV (0.87 on average) were 58% off, and 86% had the right sign. So rev-vdW-DF2 missed our pass mark (0.2 eV and 25%, with differences under 50% off and 85% right in sign). RPBE met it. Trends between faces are barely tested. No measured case had a halogen, a precursor or a large ligand, or was on Mo or a silicide.", "That check is of clean faces. Among spectators only two values were checked, water's binding among O on Ru and CO's barrier to burning among O on Rh (with 0.44 of a layer, against the measured 0.5), and the mean absolute error was 0.18 eV (20% of the mean size) in rev-vdW-DF2, 0.33 (37%) in r²SCAN+rVV10, 0.18 (21%) in optB88-vdW and 0.27 (30%) in RPBE. These are too few for a pass.", "A lower arrangement may exist. A fragment that is no step's reactant has seldom had such a start.", "Of 161 random states and tops on covered faces, a search twice as long from another seed found one lower by over 0.1 eV for 29 (18%), by 1.12 eV at most, and only a higher one for 25. It found one for 1 of the 2 that had none.", "In 14 random cases with no spin in the narrower cells, VASP's r²SCAN+rVV10 gave the saddles' heights over their two ends within 0.008 eV of this program's on average (1.0% of their mean size), and 0.04 eV at worst."], "outcome": "The top is a saddle that was converged on DFT's forces, with a negative curvature along its mode. DFT relaxations from its two sides gave the structures before and after it. Those could stop at 0.05 eV/Å, so either may be a shelf and no true minimum.", "top_above_the_reactants_eV": {"covered": {"rev-vdW-DF2": 1.03, "r²SCAN+rVV10": 1.06, "optB88-vdW": 1.11, "RPBE": 1.19, "range": "0.16 eV, 15% of their mean size (0.08 eV without RPBE)"}, "clean": {"rev-vdW-DF2": 0.58, "r²SCAN+rVV10": 0.59, "optB88-vdW": 0.63, "RPBE": 0.69}}, "top_above_the_free_molecule_eV": {"covered": {"rev-vdW-DF2": -0.94, "r²SCAN+rVV10": -1.06, "optB88-vdW": -0.85, "RPBE": 0.24, "range": "1.30 eV, 168% of their mean size (0.21 eV without RPBE)", "signs": "differ, but only by RPBE's"}, "clean": {"rev-vdW-DF2": -1.15, "r²SCAN+rVV10": -1.29, "optB88-vdW": -1.09, "RPBE": -0.22}}, "top_above_the_products_eV": {"covered": {"rev-vdW-DF2": 1.81, "r²SCAN+rVV10": 1.89, "optB88-vdW": 1.84, "RPBE": 1.83, "range": "0.08 eV, 4% of their mean size (0.08 eV without RPBE)"}, "clean": {"rev-vdW-DF2": 1.83, "r²SCAN+rVV10": 1.93, "optB88-vdW": 1.87, "RPBE": 1.81}}, "reaction_energy_eV": {"covered": {"rev-vdW-DF2": -0.78, "r²SCAN+rVV10": -0.83, "optB88-vdW": -0.72, "RPBE": -0.65, "range": "0.18 eV, 24% of their mean size (0.11 eV without RPBE)", "signs": "agree"}, "clean": {"rev-vdW-DF2": -1.25, "r²SCAN+rVV10": -1.34, "optB88-vdW": -1.24, "RPBE": -1.12}}, "rise_of_the_top_from_the_clean_face_eV": {"rev-vdW-DF2": 0.22, "r²SCAN+rVV10": 0.23, "optB88-vdW": 0.24, "RPBE": 0.46, "range": "0.24 eV, 83% of their mean size (0.02 eV without RPBE)", "signs": "agree"}, "rates": {"about": "By transition-state theory, at kT/h over the highest in free energy of the top and the two sides, with no tunnelling, diffusion or count of equivalent paths. Where two fragments meet, a constant is per site, and is to be multiplied by both coverages. The adsorbate's atoms vibrate harmonically on a rigid slab, with imaginary modes and those under 50 cm⁻¹ raised to that, which understates the entropy of what is loosely bound. They leave out the layer's own vibrations and the entropy of its arrangements.", "°C": [200, 300, 400], "forward": {"rev-vdW-DF2_zero_point_change_to_the_top_eV": -0.17, "rev-vdW-DF2_prefactor_over_the_top_at_300_°C_per_s": "3.2e+12", "log10_rate_constant_per_s": {"rev-vdW-DF2": [3.4, 5.0, 6.1], "r²SCAN+rVV10": [3.0, 4.7, 5.9], "optB88-vdW": [2.4, 4.2, 5.5], "RPBE": [1.7, 3.6, 4.9], "range": [1.7, 1.4, 1.2], "range_without_RPBE": [1.0, 0.8, 0.6]}}, "backward": {"rev-vdW-DF2_zero_point_change_to_the_top_eV": -0.02, "rev-vdW-DF2_prefactor_over_the_top_at_300_°C_per_s": "9.6e+12", "log10_rate_constant_per_s": {"rev-vdW-DF2": [-6.1, -2.7, -0.3], "r²SCAN+rVV10": [-7.0, -3.5, -1.0], "optB88-vdW": [-6.4, -3.0, -0.6], "RPBE": [-6.3, -2.9, -0.5], "range": [0.9, 0.8, 0.7], "range_without_RPBE": [0.9, 0.8, 0.7]}}, "from_the_gas": {"about": "Of an ideal gas that is trapped at every collision, and then either leaves or takes this step, on 15 sites a nm². It assumes a free way to where the path begins, which may be a ready hole in the layer, so the real chance may be orders of magnitude lower.", "collisions_per_site_and_s_at_10_Pa": [14000.0, 13000.0, 12000.0], "log10_chance_per_collision_if_the_way_in_is_free": {"rev-vdW-DF2": [0.0, 0.0, 0.0], "r²SCAN+rVV10": [0.0, 0.0, 0.0], "optB88-vdW": [0.0, 0.0, 0.0], "RPBE": [-6.9, -6.5, -6.2], "range": [6.9, 6.5, 6.2], "range_without_RPBE": [0.0, 0.0, 0.0]}}}, "in_rev-vdW-DF2": {"apart": {"N2H4*": "N to 1 Mo (×2)", "H*": "H to 2 Mo", "NH2NH*": "N to 2 Mo; N to 1 Mo"}, "along_the_path": {"before": {"eV_against_the_top_on_the_structures_mesh": -0.68, "parting_N1–H3_Å": 1.03, "bonded": "N to 1 Mo (×2)"}, "top": {"eV_against_the_top_on_the_structures_mesh": 0.0, "parting_N1–H3_Å": 1.32, "bonded": "N to 2 Mo; H to 1 Mo; N to 1 Mo"}, "after": {"eV_against_the_top_on_the_structures_mesh": -1.56, "parting_N1–H3_Å": 2.7, "bonded": "N to 2 Mo; H to 3 Mo; N to 1 Mo"}}, "at_the_top": {"bonds_to_the_slab_Å": {"N1–Mo(s)": [2.24, 2.35], "H3–Mo(s)": [1.88], "N4–Mo(s)": [2.28]}, "own_bonds_Å": {"N1–H2": 1.03, "N1–H3": 1.32, "N1–N4": 1.43, "N4–H5": 1.03, "N4–H6": 1.03}, "bader_charge_e": -0.08, "bader_charges_e": {"N1": -0.69, "H2": 0.41, "H3": 0.07, "N4": -0.7, "H5": 0.4, "H6": 0.44}, "work_function_eV": {"the_layer_alone": 5.94, "with_it": 5.02}, "wavenumbers_cm-1": "1245i 220 257 303 335 469 644 792 980 1025 1066 1224 1274 1556 1614 3247 3251 3348", "to_the_nearest_spectators_Å": ["H6–O(l) 2.16", "N4–O(l) 2.56", "N1–O(l) 2.61"], "structure_Å": "N1 0.00 0.00 1.75; H2 -0.04 0.66 2.54; H3 1.27 -0.31 1.52; N4 -0.39 -1.34 2.05; H5 0.27 -1.83 2.68; H6 -1.35 -1.35 2.42; Mo(s) 1.28 0.56 -0.14; Mo(s) -1.39 0.47 0.06; Mo(s) -0.50 -2.15 -0.08; O(l) -2.86 -0.42 1.18; O(l) -2.00 -3.08 1.07; O(l) -1.16 2.24 1.10"}}, "doubts": ["The barrier to getting through the layer from the gas has no estimate here, and may be what limits this step."], "run_times": ["a search for a fragment's layers with the learned potential PET-MAD (89 atoms): 1,288 s on 16 vCPUs (AMD EPYC).", "anneals by molecular dynamics, and relaxations with a learned potential, and not DFT (76 atoms): 125 s on one shared H100.", "relaxations with a learned potential, and not DFT (76 atoms): 2 s on one shared H100.", "rev-vdW-DF2 relaxation of a slab in our DFT code, 5 runs (76 atoms): 40 to 95 s each on 16 vCPUs (AMD EPYC).", "rev-vdW-DF2 single point on a slab in our DFT code, with a search for lower electronic states, 3 runs (76 to 82 atoms): 17 to 442 s each on 16 vCPUs (AMD EPYC).", "a search for a fragment's poses with the learned potential PET-MAD (70 atoms): 176 s on 16 vCPUs (AMD EPYC).", "a search for a step's saddles with the learned potential PET-MAD, 2 runs (70 to 82 atoms): 1,044 to 1,137 s each on 16 vCPUs (AMD EPYC).", "a search for a fragment's poses among spectators with the learned potential PET-MAD (82 atoms): 344 s on 16 vCPUs (Intel Xeon).", "rev-vdW-DF2 search for a saddle and its ends in our DFT code, with the learned potential PET-MAD choosing the steps (82 atoms): 818 s on 16 vCPUs (AMD EPYC).", "r²SCAN+rVV10 single point on a slab in our DFT code, with a search for lower electronic states, 2 runs (76 to 82 atoms): 117 to 359 s each on 16 vCPUs (AMD EPYC).", "optB88-vdW single point on a slab in our DFT code, with a search for lower electronic states, 2 runs (76 to 82 atoms): 35 to 164 s each on 16 vCPUs (AMD EPYC, Intel Xeon).", "RPBE single point on a slab in our DFT code, with a search for lower electronic states, 2 runs (76 to 82 atoms): 31 to 84 s each on 16 vCPUs (AMD EPYC, Intel Xeon).", "rev-vdW-DF2 force constants of an adsorbate by finite differences in our DFT code (82 atoms): 514 s on 16 vCPUs (AMD EPYC)."]}